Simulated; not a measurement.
{"formula": "Rb3AgPu2O9", "space_group": "P-3m1", "property": "electric field gradients and quadrupole couplings", "method": {"name": "r²SCAN+U (U = 1 eV on Pu)", "program": "dft", "known_error": "In our tests on 74 crystals, none a known magnet or with a U, 83 quadrupole couplings lay typically 10% from the measured ones, but small ones can be far off, and in four salts with nearly degenerate d orbitals Fe's Mössbauer splittings were mostly 1.6 to 3 times too large."}, "notes": ["The gradients are for atoms at rest. Vzz is the tensor's principal value of largest size. A coupling is the size of eQVzz/h, for the isotope's tabulated quadrupole moment Q (Stone, IAEA, INDC(NDS)-0833, 2021). A site's number counts its element's sites in the structure's order.", "Spin–orbit coupling is left out, which can move the gradients at and beside Pu. In our tests it moved some heavy elements' by next to nothing, and Bi's in Bi₂Se₃ by over half.", "The gradients are those of the magnetic state, whose order, uneven filling of the orbitals or slight distortion can give a site a gradient or an asymmetry that the structure's symmetry forbids. Where it makes a site's atoms differ, the largest is given. An NQR line leaves out the hyperfine field of that order, which would split it.", "The remaining notes are on the crystal's structure and ground state.", "With spin–orbit coupling a gap in r²SCAN+U is usually too narrow, so it needn't be nearer the real one than the gap without.", "r²SCAN+U can choose the wrong magnetic order, or give one to a crystal that really has none."], "caution": "The crystal's structure or ground state is in some doubt; see the notes after the results.", "structure": {"cell": {"a": 6.056, "c": 7.499}, "sites": [["Rb", "1a", 0, 0, 0], ["Rb", "2d", "1/3", "2/3", 0.3491], ["Ag", "1b", 0, 0, 0.5], ["Pu", "2d", "1/3", "2/3", 0.8393], ["O", "3e", 0.5, 0, 0], ["O", "6i", 0.1827, 0.8173, 0.6917]], "relaxed_in": "r²SCAN+U (U = 1 eV on Pu)", "starting_structure": "a calculated one from the Alexandria database"}, "values": {"sites": {"Rb1": {"Vzz_1e21_V_per_m2": -0.62, "asymmetry": 0.0, "Vzz_axis": "along c", "isotope": "87Rb", "quadrupole_coupling_size_MHz": 2.0, "highest_NQR_line_MHz": 1.0}, "Rb2": {"Vzz_1e21_V_per_m2": 0.35, "asymmetry": 0.0, "Vzz_axis": "along c", "isotope": "87Rb", "quadrupole_coupling_size_MHz": 1.15, "highest_NQR_line_MHz": 0.573}, "Ag": {"Vzz_1e21_V_per_m2": -0.56, "asymmetry": 0.0}, "Pu": {"Vzz_1e21_V_per_m2": null}, "O1": {"Vzz_1e21_V_per_m2": 7.79, "asymmetry": 0.01, "isotope": "17O", "quadrupole_coupling_size_MHz": 4.82, "highest_NQR_line_MHz": 1.45}, "O2": {"Vzz_1e21_V_per_m2": 6.84, "asymmetry": 0.03, "isotope": "17O", "quadrupole_coupling_size_MHz": 4.23, "highest_NQR_line_MHz": 1.27}}}, "ground_state": {"method": "r²SCAN+U", "program": "dft", "energy_above_hull_meV_per_atom": 68, "magnetic_order": "antiferromagnetic"}, "notes_on_the_results": {"notes": ["In 10²¹ V/m², Vzz comes out as +15.0 (asymmetry 0.00) at Pu. That isn't given as a value, since the f shell may be partly filled, and this calculation can't be relied on for which of its orbitals are filled.", "The remaining notes are on the crystal's structure and ground state.", "The ground state's moments on plutonium are the spins alone, without the orbital moments that spin–orbit coupling brings. The real moments on plutonium, and their order, may be quite different, or they may vanish.", "The electrons with a U may settle in several states, and this is the lowest that a search found in this cell."]}, "run_times": {"this_property": ["r²SCAN+U single point with electric field gradients (15 atoms, 144 k-points, spin-polarised): 2.1 min on 4 vCPUs (Intel Xeon)."]}}